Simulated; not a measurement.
{"property": "how strain changes a hop's barrier", "host": "fluorite-type CaF2", "formula": "CaF2", "defect": "Cd on a site of Ca paired with a vacancy of Ca", "symbol": "Cd_Ca–v_Ca", "method": "Plane-wave PAW DFT, in a supercell of 120 sites with one k-point away from Γ, Gaussian smearing of 0.01 eV and no symmetry, at 0 K and without vibrations, dispersion or spin–orbit coupling. The starts are the lowest form and the highest saddle of the lowest path for long-range travel that a search with elastic bands had found in r²SCAN, without strain and with an older build. That path keeps the vacancy within 5.5 Å of the guest. r²SCAN relaxed the atoms to 0.005 eV/Å without strain, and to 0.01 at each strain of the series. The saddle, to twice those forces, came from a minimum-mode search that tested its curvature and order once but not its ends, and was mostly followed by relaxations across that mode and our own Newton steps along it. HSE06 and PBEsol each moved the atoms again, without strain. Each method has its own lattice and elastic constants, and its cutoff's middle is 570 eV in r²SCAN, 510 eV in HSE06 and 510 eV in PBEsol. Each relaxed cell was searched for lower electronic states. A strained one starts from the unstrained structure and magnetic order, so another form may come lower under strain. Dipoles come from the stress less the perfect supercell's, averaged over the defect's own symmetry. Charged formation energies have Kumagai and Oba's correction, with r²SCAN's static permittivity and its slope in the strain. Their dipoles take the band edge's own slope, in place of the program's estimated offset. A barrier is a plain difference of energies.", "known_error": "This kind missed its check against measurements. The main methods missed five measured migration volumes, all small, by 93% of their mean size on average. Only one was in a host with a gap, germanium, where r²SCAN has the right sign but over twice the size. No saddle's anisotropy was checked. A migration volume can depend on the supercell's size, mostly in oxides and Ge. In r²SCAN a larger supercell changed 13 of 77 migration volumes by over 10% and 0.5 Å³, with a median of 19% among those. Ten of them were among the 32 in oxides, and two among the five in Ge.", "definitions": "Strain and stress are positive in tension. The conventional cell's a lies along x and its b in the plane of x and y, and tensors are listed as xx, yy, zz, yz, xz and xy. The elastic dipole is minus the formation energy's slope in the strain, with the atoms' chemical potentials fixed. The relaxation volume is that energy's slope in the pressure, where 1 Å³ is 6.24 meV/GPa. It's the crystal's change of volume at a fixed number of sites. An atom's listed neighbours are only its nearest, and may leave out bonds that are over about a tenth longer. So these volumes and the series leave out the new site that a vacancy's atom may take elsewhere, which its formation volume and enthalpy would include. A charged defect's values depend on where its electrons go, and have the Fermi level tied to the valence band's top unless they name the conduction band. Where a strain splits either edge, dipoles and slopes take its mean. The barrier is the saddle's energy over the lowest form's, which needn't lie beside it, and leaves out the defect's formation. The migration dipole is the saddle's less the mean over the lowest form's orientations, and a positive migration volume means that pressure raises the barrier. Under biaxial strain the crystal is a film on the named plane with a free face, and under uniaxial stress a bar along the named direction with free sides, both by linear elasticity. Slopes are for the printed orientation under each equivalent plane or direction. The series takes at each sign the one that lowers the energy most, as if the defect could turn, and does so for the form and the saddle separately, so it gives the easiest copy of this hop, which needn't be enough for long-range travel. The barrier's slopes hold only while a strain splits the lowest form's orientations by less than kT.", "notes": ["Another path's top lay within 0.15 eV of this saddle, and could come lower under strain.", "This charge needn't be the stable one at a given Fermi level.", "The series changes the barrier by more than the margin at which the search met another saddle on this path. No such rival was strained, so at the larger strains this needn't be the barrier to travel.", "In r²SCAN the correction for the charge's images gives +5 Å³ of the relaxation volume of the lowest form, which is less sure for that."], "host_crystal": {"space_group": "Fm-3m", "a_b_c_Å": {"r²SCAN": [5.438, 5.438, 5.438], "HSE06": [5.468, 5.468, 5.468], "PBEsol": [5.42, 5.42, 5.42]}, "volume_per_atom_Å3": {"r²SCAN": 13.4, "HSE06": 13.62, "PBEsol": 13.27}, "bulk_modulus_GPa": {"r²SCAN": 89, "HSE06": 83, "PBEsol": 86}, "elastic_constants_in_r²SCAN_GPa": {"C11": 172, "C12": 48, "C44": 35}, "band_gap_eV": {"r²SCAN": 8.03, "HSE06": 9.34, "PBEsol": 7.24}, "gap_under_pressure_meV_per_GPa": {"r²SCAN": 67.1, "HSE06": 76.0, "PBEsol": 67.5}}, "lowest_form": {"charge": -2, "net_spin_μB": 0, "structure_in_r²SCAN": {"point_group_within_0.1_Å": "4mm", "in_words": "One Cd has 8 F at 2.31 to 2.36 Å, and lies on a site of Ca, which in the perfect crystal has 8 neighbours at a mean 2.35 Å. A site of Ca, which in the perfect crystal has 8 neighbours at a mean 2.35 Å, is empty, with 8 F at 2.59 to 2.61 Å from its middle.", "nearest_atoms_Å": ["Cd 0.00 0.00 -2.73", "F 1.35 1.35 -1.43", "F 1.35 -1.35 -1.43", "F -1.35 1.35 -1.41", "F -1.35 -1.34 -1.41", "F -1.35 -1.36 -4.07", "F -1.36 1.36 -4.07", "F 1.35 1.36 -4.11", "F 1.36 -1.35 -4.11", "F 1.50 1.49 4.22", "F -1.50 -1.50 1.23", "F -1.51 1.51 1.23", "F 1.50 -1.51 4.22", "F -1.50 -1.49 4.23", "F 1.51 -1.51 1.22", "F 1.50 1.49 1.22", "F -1.51 1.50 4.23"]}, "Bader_charges_and_volumes_in_r²SCAN": "Cd +1.52 e and 13.6 Å³; the perfect host's Ca +1.69 e and 11.3 Å³; the perfect host's F -0.85 e and 14.4 Å³", "elastic_dipole_eV": {"r²SCAN": [8.8, 8.8, 8.7, 0.0, 0.0, 0.0], "HSE06": [9.2, 9.2, 9.2, 0.0, 0.0, 0.0], "PBEsol": [8.9, 8.9, 8.8, 0.0, 0.0, 0.0]}, "relaxation_volume_Å3": {"r²SCAN": 15.7, "HSE06": 17.7, "PBEsol": 16.4}, "relaxation_volume_with_the_Fermi_level_at_the_conduction_band_Å3": {"r²SCAN": -5.8, "HSE06": -6.7, "PBEsol": -5.3}}, "saddle": {"charge": -2, "net_spin_μB": 0, "structure_in_r²SCAN": {"point_group_within_0.1_Å": "1", "in_words": "One Cd has 7 F at 2.25 to 2.38 Å, 1 F at 2.60 Å and 1 Ca at 3.17 Å, and lies 0.25 Å from a site of Ca, which in the perfect crystal has 8 neighbours at a mean 2.35 Å. One Ca lies between the sites, with 2 F at 2.08 Å and 2 F at 2.26 to 2.27 Å. A site of Ca, which in the perfect crystal has 8 neighbours at a mean 2.35 Å, is empty, with 8 F at 2.46 to 2.64 Å from its middle. A site of Ca, which in the perfect crystal has 8 neighbours at a mean 2.35 Å, is empty, with 6 F at 2.42 to 2.51 Å and 2 F at 2.68 to 2.75 Å from its middle. The host's other largest moves are F by 0.51 Å and F by 0.45 Å.", "nearest_atoms_Å": ["Cd -2.21 0.98 -0.79", "Ca 0.72 -0.14 -0.32", "F -1.11 -0.37 0.65", "F 2.56 -0.40 0.61", "F -3.38 2.32 -2.17", "F -0.66 -0.25 -2.10", "F -0.69 2.25 0.32", "F 2.10 -0.26 -2.11", "F -3.42 2.33 0.58", "F -3.39 -0.41 -2.17", "F -3.58 -0.41 0.54", "F 2.12 2.23 0.33", "F -0.70 -3.19 -2.25", "F 2.20 -3.19 -2.26", "F -0.71 -3.17 0.68", "F 2.20 -3.20 0.67", "F 2.19 2.40 3.37", "F -0.74 2.41 3.36", "F -0.58 2.35 -2.27", "F 2.24 -0.59 3.41"]}, "Bader_charges_and_volumes_in_r²SCAN": "Cd +1.51 e and 13.5 Å³; Ca +1.68 e and 13.4 Å³", "elastic_dipole_eV": {"r²SCAN": [21.1, 9.6, 13.1, -4.3, -0.5, 0.3], "HSE06": [21.5, 10.7, 14.1, -4.4, -0.7, 0.5], "PBEsol": [20.6, 10.1, 13.5, -4.1, -0.6, 0.4]}, "relaxation_volume_Å3": {"r²SCAN": 26.1, "HSE06": 29.7, "PBEsol": 27.3}, "relaxation_volume_with_the_Fermi_level_at_the_conduction_band_Å3": {"r²SCAN": 4.6, "HSE06": 5.3, "PBEsol": 5.6}}, "hop": {"largest_moves_between_its_ends": "Ca by (0.0, 2.1, 0.6) Å", "barrier_eV": {"r²SCAN": 2.15, "HSE06": 2.01, "PBEsol": 1.99}, "migration_dipole_eV": {"r²SCAN": [12.4, 0.8, 4.4, -4.3, -0.5, 0.3], "HSE06": [12.3, 1.5, 4.9, -4.4, -0.7, 0.5], "PBEsol": [11.8, 1.3, 4.7, -4.1, -0.6, 0.4]}, "migration_volume_Å3": {"r²SCAN": 10.5, "HSE06": 12.0, "PBEsol": 11.0}, "slopes_of_the_barrier": {"meV_per_%_of_biaxial_strain": {"(0 0 1)": {"r²SCAN": -107, "HSE06": -113, "PBEsol": -105}, "(0 1 0)": {"r²SCAN": -163, "HSE06": -165, "PBEsol": -158}, "(1 0 0)": {"r²SCAN": 17, "HSE06": 0, "PBEsol": 7}}, "meV_per_%_of_strain_under_uniaxial_stress": {"[1 1 0]": {"r²SCAN": -32, "HSE06": -36, "PBEsol": -32}, "[1 -1 0]": {"r²SCAN": -24, "HSE06": -22, "PBEsol": -22}, "[1 0 -1]": {"r²SCAN": -51, "HSE06": -53, "PBEsol": -49}, "[0 1 1]": {"r²SCAN": 68, "HSE06": 66, "PBEsol": 63}, "[1 0 1]": {"r²SCAN": -35, "HSE06": -32, "PBEsol": -32}, "[0 1 -1]": {"r²SCAN": -59, "HSE06": -66, "PBEsol": -59}}}, "classical_rates_with_an_assumed_prefactor_of_1e13_per_s": {"at_400_°C": {"log10_of_hops_per_s": {"r²SCAN": -3.1, "HSE06": -2.1, "PBEsol": -1.9}, "factor_at_1_GPa_of_pressure": {"r²SCAN": 0.32, "HSE06": 0.27, "PBEsol": 0.31}, "range_of_the_methods_in_decades": 1.2}}}, "agreement_of_the_methods": "Each of the defect's volumes and slopes has 3 methods. Of the 14 that aren't close to zero, they differ on the sign of 1 (the biaxial slope for the barrier on (1 0 0)), and their range is a median 11% of the largest size.", "series_in_r²SCAN": {"hydrostatic_pressure": {"volume_change_%": [-1.5, 0.0, 1.5], "pressure_GPa": [1.39, 0.0, -1.29], "lowest_form": {"mean_distance_from_Cd_to_its_8_nearest_F_Å": [2.324, 2.334, 2.343], "mean_distance_from_an_empty_site_of_Ca_to_its_neighbours_Å": [2.569, 2.6, 2.631]}, "saddle": {"mean_distance_from_Cd_to_its_7_nearest_F_Å": [2.289, 2.296, 2.301], "mean_distance_from_an_empty_site_of_Ca_to_its_neighbours_less_any_that_has_left_its_site_Å": [2.524, 2.548, 2.572]}, "barrier_eV": [2.241, 2.155, 2.065]}, "biaxial_strain_on_(0 0 1)_unless_another_is_named": {"strain_%": [-2.0, -1.0, 0.0, 1.0, 2.0], "stress_GPa": [-4.1, -1.99, 0.0, 1.87, 3.64], "volume_change_per_unit_strain": 1.44, "lowest_form": {"plane": ["(0 1 0)", "(0 1 0)", null, "(0 0 1)", "(0 0 1)"], "mean_distance_from_Cd_to_its_8_nearest_F_Å": [2.315, 2.325, 2.334, 2.343, 2.353], "mean_distance_from_an_empty_site_of_Ca_to_its_neighbours_Å": [2.542, 2.571, 2.6, 2.63, 2.66]}, "saddle": {"plane": ["(1 0 0)", "(1 0 0)", null, "(0 1 0)", "(0 1 0)"], "mean_distance_from_Cd_to_its_7_nearest_F_Å": [2.284, 2.29, 2.296, 2.301, 2.304], "mean_distance_from_an_empty_site_of_Ca_to_its_neighbours_less_any_that_has_left_its_site_Å": [2.502, 2.524, 2.548, 2.57, 2.593]}, "barrier_eV": [2.098, 2.132, 2.155, 1.993, 1.833]}, "uniaxial_stress_along_[1 1 0]_unless_another_is_named": {"strain_%": [-1.0, 0.0, 1.0], "stress_GPa": [-1.04, 0.0, 1.02], "volume_change_per_unit_strain": 0.38, "lowest_form": {"mean_distance_from_Cd_to_its_8_nearest_F_Å": [2.331, 2.334, 2.336], "mean_distance_from_an_empty_site_of_Ca_to_its_neighbours_Å": [2.593, 2.6, 2.607]}, "saddle": {"direction": ["[0 1 1]", null, "[0 1 -1]"], "mean_distance_from_Cd_to_its_7_nearest_F_Å": [2.291, 2.296, 2.294], "mean_distance_from_an_empty_site_of_Ca_to_its_neighbours_less_any_that_has_left_its_site_Å": [2.542, 2.548, 2.555]}, "barrier_eV": [2.086, 2.155, 2.094]}}, "run_times": ["r²SCAN relaxation and search for lower states of the perfect supercell, in the DFT code (120 atoms): 142 s on 8 vCPUs (AMD EPYC).", "r²SCAN relaxation and search for lower states, in the DFT code (119 atoms): 164 s on 8 vCPUs (AMD EPYC 9755).", "r²SCAN relaxations and searches for lower states under strain of the perfect supercell, in the DFT code, 7 runs (120 atoms): 169 to 493 s each on 8 vCPUs (AMD EPYC).", "r²SCAN relaxations and searches for lower states under strain, in the DFT code (119 atoms): 1,035 s on 8 vCPUs (AMD EPYC 9755).", "r²SCAN saddle search and search for lower states, in the DFT code (119 atoms): 469 s on 8 vCPUs (AMD EPYC 9755).", "r²SCAN saddle searches and searches for lower states under strain, in the DFT code (119 atoms): 1,367 s on 8 vCPUs (AMD EPYC 9755).", "HSE06 relaxation and search for lower states of the perfect supercell, in the DFT code (120 atoms): 22 s on one H200.", "HSE06 relaxation and search for lower states, in the DFT code (119 atoms): 22 s on one H100.", "HSE06 saddle search and search for lower states, in the DFT code (119 atoms): 25 s on one H100.", "PBEsol relaxation and search for lower states of the perfect supercell, in the DFT code (120 atoms): 75 s on 8 vCPUs (AMD EPYC).", "PBEsol relaxation and search for lower states, in the DFT code (119 atoms): 79 s on 8 vCPUs (AMD EPYC 9755).", "PBEsol saddle search and search for lower states, in the DFT code (119 atoms): 116 s on 8 vCPUs (AMD EPYC 9755)."]}